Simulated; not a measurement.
{"formula": "Ta4Ru5Al", "space_group": "P4/mmm", "property": "magnetic moments under pressure", "method": {"name": "r²SCAN, from cells of slightly less and more volume with the shape and atoms relaxed, at 0 K", "program": "dft", "known_error": "In our tests of r²SCAN on three strongly magnetic metals, the net moment's fall with pressure was within 12% of the measured one in two of them, but three times too small in YFe₂, and in 29 crystals whose d ln m/d ln V was 1 or more, another meta-GGA found no magnetic order in half, and typically differed by a factor of two in the rest."}, "notes": ["The values leave out spin–orbit coupling."], "caution": "The crystal's structure or ground state is in some doubt; see the notes after the results.", "values": {"log_moment_slope_with_log_volume": -1.06, "hydrostatic_bulk_modulus_GPa": 257}, "structure": {"cell": {"a": 3.072, "c": 16.182}, "sites": [["Ta", "2g", 0, 0, 0.1046], ["Ta", "2g", 0, 0, 0.3108], ["Ru", "1c", 0.5, 0.5, 0], ["Ru", "2h", 0.5, 0.5, 0.2126], ["Ru", "2h", 0.5, 0.5, 0.4069], ["Al", "1b", 0, 0, 0.5]], "relaxed_in": "r²SCAN", "starting_structure": "a calculated one from the Alexandria database"}, "ground_state": {"method": "r²SCAN", "program": "dft", "energy_above_hull_meV_per_atom": 86, "magnetic_order": "ferromagnetic", "kind_of_order_is_decided_in_this_method": false}, "notes_on_the_results": {"notes": ["With 2% less and more volume (steps of 0.02 in ln V), and the shape and atoms relaxed, in the same magnetic order, the pressure changes by +5.36 and −4.92 GPa, which is a bulk modulus of 257 GPa. Each 1% of volume changes a by 0.32% and c by 0.36%.", "The integral of the spin density's size, which is 0.08 μB per atom, changes by +2.01% when squeezed and by −2.23% when stretched, so d ln m/d ln V is −1.06. The net moment changes by +0.027 and −0.030 μB per formula unit.", "The remaining notes are on the crystal's structure and ground state.", "The magnetic order is undecided, since the lowest states are too close to rank with confidence. DFT often gives a metal weak moments that the real one lacks, so this one's may not be real."]}, "run_times": {"this_property": ["r²SCAN relaxation in a fixed cell, 5 runs (10 atoms, 576 k-points, spin-polarised): from 16 s (1 step) to 40 s (3 steps) on 16 vCPUs (Intel Xeon), summing to 2.4 min."]}}